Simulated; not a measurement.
{"title": "On bare CaO(100), WCl₆ converts the oxide: one Ca atom leaves with Cl ligands, and the rest of the reagent stays", "sort": "conversion", "process": "A model of a step in thermal atomic layer etching. Materials and reagents are varied systematically, so this pair needn't be a known or workable etch.", "surface": "bare CaO(100). The reacting atom is one of the top Ca atoms, chosen for its low coordination. It starts with 5 O as neighbours.", "notation": "Each energy is that of its equation's right side less the left, so it's negative where energy is released. What isn't in square brackets is a gas.", "series": [{"series": "On oxides, WCl₆ converts the oxide: a metal atom leaves with Cl ligands, and the rest of the reagent stays", "what_changes": "the surface", "here": "bare CaO(100)"}, {"series": "On the (100) face of a rock-salt oxide, WCl₆ converts the oxide: a metal atom leaves with Cl ligands, and the rest of the reagent stays", "what_changes": "the compound", "here": "CaO"}, {"series": "On bare CaO(100), a reagent converts the oxide: one Ca atom leaves with Cl ligands, and the rest of the reagent stays", "what_changes": "the reagent", "here": "WCl₆"}], "method": {"slab": "The slab was cut from the crystal, at r²SCAN+rVV10's lattice, as a stoichiometric and nonpolar one whose ending the learned potential PET-MAD chose. Both its sides were relaxed in r²SCAN+rVV10 before its lowest atoms were held. For this record DFT relaxed all but the 24 held atoms of the slab's 96 (Ca₄₈O₄₈), in a periodic cell of 12.19 by 12.19 Å at 67° (1.37 nm²) that is 27.5 Å high.", "dft": "Plane-wave PAW DFT in our DFT code, with a cutoff of 570 eV (around which the plane waves fade out), the Γ point alone, Gaussian smearing of 0.02 eV and a dipole correction. Each gas is one molecule in a box, at the same cutoff. Structures were converged on r²SCAN+rVV10's own forces, to 0.03 eV/Å unless a doubt says otherwise, by our optimiser, in which a learned potential only chooses the next point. Each energy is then a single point with a search for lower electronic states, magnetic ones included. The values in HSE06-D3(BJ), rev-vdW-DF2, RPBE and ωB97M-V are such single points on r²SCAN+rVV10's structures, and not those methods' own minima or saddles. RPBE has no dispersion term, so can put a state that dispersion binds, as it does a large adsorbed molecule, far too high.", "search": "Each changed surface was searched with the potential PET-MAD-S 1.6, learned from r²SCAN without spin, with D3(BJ) added, in 432 relaxations from random starts, short hot dynamics, ligands placed anew and hops of anions. Only forms in which every ligand is whole and bonded to some metal atom or the new centre, and no other metal atom has moved by over 1.6 Å, were counted. Those counts include a deeper search, from new starts and with more moves of anions, for the surface with 1 W in place of its Ca atom, and 4 Cl adsorbed. Molecules' shapes and spins were searched with the learned potential OrbMol-v2. DFT relaxed the lowest one or few of each, and its own lowest is given. A lower form may exist."}, "known_errors": ["This sort of step hasn't been checked against measurements on surfaces.", "A search with twice the effort and another seed led DFT to a form of one of the changed surfaces over 0.1 eV lower in 11 of 46 repeated cases (by up to 1.33 eV). Those repeats were made without any deeper search. On halides, slabs with 1.5 to 2.1 times the atoms changed 12 cases' energies by 0.076 eV on average (2.1% of their mean size), and by at most 0.22. VASP, on the same structures and where it found the same total moments, changed 26 cases' energies by 0.035 eV on average (1.3% of their mean size), and by at most 0.18. A finer k-mesh changed 24 cases' energies by 0.007 eV on average (0.2% of their mean size), and by at most 0.08.", "With two or more ligands on the atom, one search alone can miss a far lower form. ", "Molecules and crystals passed our check of the changes between like cases, against measured or tabulated enthalpies, which include the vibrations that these energies lack. r²SCAN+rVV10's mean errors, with their shares of the enthalpies' mean size, were 0.17 eV (5%) for 19 sublimations of halides, 0.10 eV (9%) for 13 gaseous dimers and adducts, 0.31 eV (33%) for 9 gas reactions that each exchange two to four F for Cl (half of it from InF₃ alone) and 0.33 eV (35%) for 4 reactions that form gaseous acetylacetonates. In the first two groups its values mostly lie above the enthalpies. On r²SCAN+rVV10's structures the four shares were 4, 8, 50 and 52% in HSE06-D3(BJ); 11, 10, 39 and 46% in rev-vdW-DF2; 43, 42, 41 and 53% in RPBE; 4, 5, 35 and 24% in ωB97M-V.", "Energies are electronic ones, extrapolated to no smearing, with no zero-point, thermal or entropy terms and no spin–orbit coupling. They hold for this slab and coverage, and the slab's size wasn't varied for this case.", "These are differences between minima. No barrier was calculated, nor any decomposition of the ligands, and each gas is the one written molecule, though some would condense or form larger ones.", "A conversion counts from the free reagent and the bare surface, so it includes the binding of all that stays. The merely adsorbed reagent may lie far lower, so a negative value doesn't show that the oxide is etched."], "values": [{"quantity": "energy of the conversion", "definition": "[the starting surface] + WCl₆ → [the surface with 1 W in place of its Ca atom, and 4 Cl adsorbed] + CaCl₂", "eV": {"r²SCAN+rVV10": -5.62, "HSE06-D3(BJ)": -6.08, "rev-vdW-DF2": -4.92, "RPBE": -4.9, "ωB97M-V": -6.21}, "agreement": "The 4 methods with dispersion agree on the sign, and span 1.29 eV, or 23% of r²SCAN+rVV10's value. RPBE, without dispersion, has the same sign as r²SCAN+rVV10."}], "states": {"about": "All of these are r²SCAN+rVV10's, unless a key names another method. An atom's number is its place in the cell, and a bonded neighbour is any atom within about 1.3 times the sum of the covalent radii. A slab's gap and edges are those of the whole thin slab at its k-points, surface states and underside included, so they aren't the material's own. Where a molecule has no bound empty level, its LUMO is a state of its box. The dipole is the whole cell's, and is positive where its positive end is on top. Numbers differ from state to state. Positions are those of the reacting atom, its ligands and their bonded neighbours, or of the atoms around a vacancy, with the vacuum along +z.", "each": [{"state": "the starting surface", "formula": "Ca₄₈O₄₈", "bonded_neighbours_Å": {"Ca41": "O55 2.35, O77 2.39, O81 2.39, O76 2.39, O79 2.39"}, "bonds_that_tie_it_to_the_surface_Å": {"Ca41": [2.35, 2.39, 2.39, 2.39, 2.39]}, "bader_charges_e": {"Ca41": 1.54}, "gap_eV": {"r²SCAN+rVV10": 3.33, "HSE06-D3(BJ)": 4.01}, "band_edges_from_the_vacuum_eV": {"r²SCAN+rVV10": {"highest_filled": -4.25, "lowest_empty": -0.92}, "HSE06-D3(BJ)": {"highest_filled": -4.85, "lowest_empty": -0.83}}, "dipole_e_Å": 0.01, "positions_Å": "Ca41 8.44 5.63 13.12; O55 8.44 5.63 10.77; O76 10.78 5.16 13.09; O77 8.91 7.97 13.09; O79 7.97 3.28 13.09; O81 6.09 6.09 13.09"}, {"state": "WCl₆", "formula": "WCl₆", "bonded_neighbours_Å": {"W1": "Cl2 2.29, Cl6 2.29, Cl4 2.29, Cl7 2.29, Cl5 2.29, Cl3 2.29"}, "bader_charges_e": {"W1": 2.55, "Cl7": -0.42}}, {"state": "the surface with 1 W in place of its Ca atom, and 4 Cl adsorbed", "formula": "Ca₄₇WO₄₈Cl₄", "other_starts_relaxed_by_dft_lie_higher_by_eV": [0.04, 0.05, 0.15], "bonded_neighbours_Å": {"W96": "O78 1.88, O80 1.90, O75 1.91, O76 1.96, O54 2.02, Cl100 2.34"}, "bonds_that_tie_it_to_the_surface_Å": {"W96": [1.88, 1.9, 1.91, 1.96, 2.02]}, "ligands'_bonds_to_metal_atoms_Å": ["Cl: Cl97–Ca42 2.64, Cl97–Ca45 2.80", "Cl: Cl98–Ca38 2.64, Cl98–Ca41 2.80", "Cl: Cl99–Ca43 2.80, Cl99–Ca44 2.65", "Cl: Cl100–W96 2.34"], "bader_charges_e": {"W96": 3.0, "Cl97": -0.81, "Cl98": -0.81, "Cl99": -0.82, "Cl100": -0.58, "sum over the ligands": -3.02}, "gap_eV": {"r²SCAN+rVV10": 2.89, "HSE06-D3(BJ)": 3.84}, "band_edges_from_the_vacuum_eV": {"r²SCAN+rVV10": {"highest_filled": -7.01, "lowest_empty": -4.13}, "HSE06-D3(BJ)": {"highest_filled": -7.64, "lowest_empty": -3.8}}, "dipole_e_Å": -2.16, "positions_Å": "Ca38 13.26 4.60 13.29; Ca41 10.38 2.85 13.46; Ca42 7.46 0.80 13.29; Ca43 6.43 8.41 13.34; Ca44 3.64 6.61 13.29; Ca45 5.66 3.68 13.44; O54 8.45 5.67 10.91; O75 10.33 5.32 12.86; O76 8.82 7.60 12.94; O78 8.13 3.81 12.92; O80 6.58 5.99 12.88; W96 8.45 5.67 12.93; Cl97 7.10 2.32 15.42; Cl98 11.76 4.28 15.43; Cl99 5.14 7.07 15.43; Cl100 8.49 5.75 15.26"}, {"state": "CaCl₂", "formula": "CaCl₂", "bonded_neighbours_Å": {"Ca1": "Cl2 2.46, Cl3 2.46"}, "bader_charges_e": {"Ca1": 1.63, "Cl2": -0.82, "Cl3": -0.82}, "homo_lumo_gap_eV": {"r²SCAN+rVV10": 5.06, "HSE06-D3(BJ)": 5.44}, "positions_Å": "Ca1 8.01 8.01 8.50; Cl2 9.65 7.06 6.94; Cl3 6.36 8.93 10.07"}]}, "run_times": ["r²SCAN+rVV10 relaxation in our DFT code, with the learned potential PET-MAD choosing the steps, 5 runs (96 to 100 atoms): 33 to 419 s each on 16 vCPUs (AMD EPYC, Intel Xeon).", "r²SCAN+rVV10 single point in our DFT code, with a search for lower electronic states, 5 runs (96 to 100 atoms): 51 to 185 s each on 16 vCPUs (AMD EPYC, Intel Xeon, Intel Xeon 6975P-C).", "search for low forms with the learned potential PET-MAD and D3(BJ), 4 runs (97 to 100 atoms): 1,175 to 3,243 s each on 16 vCPUs (AMD EPYC, Intel Xeon).", "search for low forms with the learned potential PET-MAD and D3(BJ) (96 atoms): 1,881 s on 32 vCPUs (AMD EPYC).", "rev-vdW-DF2 single point in our DFT code, with a search for lower electronic states, 2 runs (96 to 100 atoms): 46 to 49 s each on 16 vCPUs (AMD EPYC).", "RPBE single point in our DFT code, with a search for lower electronic states, 2 runs (96 to 100 atoms): 28 to 53 s each on 16 vCPUs (AMD EPYC).", "HSE06-D3(BJ) single point in our DFT code, with a search for lower electronic states (96 atoms): 23 s on one H200.", "ωB97M-V single point in our DFT code, with a search for lower electronic states (96 atoms): 26 s on one H200.", "search for a molecule's low forms with the learned potential OrbMol-v2, 2 runs (3 to 7 atoms): 7 to 17 s each on 8 vCPUs (AMD EPYC, Intel Xeon).", "r²SCAN+rVV10 relaxation of a molecule in our DFT code, with the learned potential OrbMol-v2 choosing the steps, 2 runs (3 to 7 atoms): 18 to 28 s each on 16 vCPUs (AMD EPYC).", "r²SCAN+rVV10 single point of a molecule in our DFT code, with a search for lower electronic states, 2 runs (3 to 7 atoms): 36 to 52 s each on 8 vCPUs (AMD EPYC).", "rev-vdW-DF2 single point of a molecule in our DFT code, with a search for lower electronic states, 2 runs (3 to 7 atoms): 26 s each on 8 vCPUs (AMD EPYC).", "RPBE single point of a molecule in our DFT code, with a search for lower electronic states, 2 runs (3 to 7 atoms): 11 to 12 s each on 8 vCPUs (AMD EPYC).", "HSE06-D3(BJ) single point of a molecule in our DFT code, with a search for lower electronic states (7 atoms): 8 s on one H200.", "ωB97M-V single point of a molecule in our DFT code, with a search for lower electronic states (7 atoms): 18 s on one H200.", "HSE06-D3(BJ) single point in our DFT code, with a search for lower electronic states (100 atoms): 16 s on one H100.", "ωB97M-V single point in our DFT code, with a search for lower electronic states (100 atoms): 33 s on one H100.", "HSE06-D3(BJ) single point of a molecule in our DFT code, with a search for lower electronic states (3 atoms): 29 s on 8 vCPUs (AMD EPYC).", "ωB97M-V single point of a molecule in our DFT code, with a search for lower electronic states (3 atoms): 61 s on 8 vCPUs (AMD EPYC)."]}